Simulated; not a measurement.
{"formula": "Ba2CmWO6", "space_group": "C2/m", "property": "magnetic ground state among collinear orders", "method": {"name": "r²SCAN+U (U = 3 eV on W)", "program": "dft", "known_error": "On oxides and halides with a U in our tests, it told rightly whether a magnet has a net moment or is an antiferromagnet in 158 of 184, missed measured ordered moments by 0.3 μB on average, and gave an order to 10 of 11 that really have none."}, "notes": ["The moments are spins alone, and a site's is that within a sphere whose radius is about 0.4 of its atom's shortest bond. That holds only a third to three quarters of a 4d or 5d ion's spin.", "The values with spin–orbit coupling rest on a further run, with no atom moved and the spins started along c. All the others leave it out.", "Nearly all the compounds of Cm from which the hull is built are copies of like elements' compounds, so a missing competing phase is likelier than usual.", "The gap in r²SCAN+U may be too narrow, but a U on Mo or W can also open a gap in a crystal that is really a metal.", "The magnetic orders were compared without spin–orbit coupling, which is strong on W, and can change which is lowest.", "With a U, an order of the d orbitals can distort a crystal far more than it really does."], "caution": "Some of these results are doubtful; see the notes after them.", "structure": {"cell": {"a": 10.347, "b": 6.067, "c": 6.099, "beta": 125.71}, "sites": [["Ba", "4i", 0.2486, 0, 0.7424], ["Cm", "2a", 0, 0, 0], ["W", "2d", 0, 0.5, 0.5], ["O", "4i", 0.2751, 0, 0.2201], ["O", "8j", 0.03, 0.2651, 0.2977]], "relaxed_in": "r²SCAN+U (U = 3 eV on W)", "starting_structure": "a guess, made by putting other elements into another crystal's structure, with its cell estimated from like compounds, by learned potentials and a fit to DFT's volumes"}, "values": {"magnetic_order": "antiferromagnetic", "kind_of_order_is_decided_in_this_method": true, "net_moment_μB_per_formula_unit": 0.0, "site_moments_μB": {"Cm": [6.3, -6.3], "W": [0.42, -0.42]}, "with_spin_orbit": {"sizes_of_spin_moments_μB": {"Cm": 6.11, "W": 0.41}}, "without_it_on_the_same_k_points": {"sizes_of_spin_moments_μB": {"Cm": 6.3, "W": 0.42}}, "list_of_orders": [{"order": "the ground state's order (spins opposed in none of the Cm–W pairs at 4.20 Å, all at 4.30 Å and all of the Cm–Cm pairs at 6.00 Å)", "energy_meV_per_magnetic_atom": -18.9}, {"order": "spins opposed in none of the Cm–W pairs at 4.20 Å, half at 4.30 Å and half of the Cm–Cm pairs at 6.00 Å", "energy_meV_per_magnetic_atom": -18.4}, {"order": "Cm opposed to W (spins opposed in all of the Cm–W pairs at 4.20 Å, all at 4.30 Å and none of the Cm–Cm pairs at 6.00 Å)", "energy_meV_per_magnetic_atom": -15.1}, {"order": "parallel spins", "energy_meV_per_magnetic_atom": 0}]}, "ground_state": {"method": "r²SCAN+U", "program": "dft", "energy_above_hull_meV_per_atom": 10}, "notes_on_the_results": {"notes": ["By their coarse meshes of k-points, the list's energies can be several meV off.", "The crystal's relaxation began in space group Fm-3m with 10 atoms in the primitive cell, and didn't keep that symmetry.", "The lowest calculated mixture of competing phases rests on the fitted energy of W, with which that metal's compounds are usually off by 0.1 eV for each of its atoms, and seldom by over 0.3. Alloys and other metal-rich compounds of W are left out in r²SCAN+U, and one of them might lower the mixture.", "Spins are parallel out to 4.20 Å, and opposed in all of the Cm–W pairs at 4.30 Å and in all of the Cm–Cm pairs at 6.00 Å. The spins form alternating (1 0 −1) layers, 3.0 Å apart. In the usual cubic axes of the undistorted crystal, they are (110) layers. The pairs that O bridges at over 140° are Cm–O–W at 4.20 Å (162°), all parallel; and Cm–O–W at 4.30 Å (167°), all opposed.", "This is the lowest state found from nine collinear starts. The list's distances and energies, per Cm or W atom, are from rougher runs with fewer k-points, on the structure relaxed from parallel spins. With the two compared states relaxed and with the full k-points, this state lies 19.1 meV per Cm or W atom below parallel spins. The list leaves out further states, from −14.3 up.", "The electrons with a U may settle in several states, and this is the lowest that a search found in this cell. The orbitals with a U have less symmetry than the starting structure, and the atoms were free to follow. A run that starts from free atoms' orbitals, with high parallel spins, ends instead in a metal. Before DFT's relaxation, which may have begun from a structure that a learned potential had relaxed, that lies 19 meV per atom above the lowest state that a search of the orbitals finds."]}}